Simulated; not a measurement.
{"formula": "NiPS3", "space_group": "C2/m", "property": "relaxed structure and ground state", "method": {"name": "rev-vdW-DF2", "program": "VASP 6.6.1", "in_general": "The crystal is relaxed with density functional theory in VASP, a plane-wave PAW code, using rev-vdW-DF2, a nonlocal van der Waals functional, with spin. DFT starts from a learned potential's guess (PET-MAD or PET-OMat) where that lies near the starting structure, and from the starting structure too where the guess goes far. A few collinear magnetic orders are tried wherever a moment survives, and the relaxation keeps the starting symmetry unless such an order lowers it. All this is at 0 K, for perfectly ordered crystals, without zero-point energy, spin–orbit coupling or a Hubbard U. VASP gives the energies, forces and stresses, and our own optimiser moves the atoms and the cell, with the stress corrected for the finite cutoff.", "caveats": ["This functional's exchange is a GGA's, which makes a magnetic insulator's gap far too narrow, or closes it. In our test rev-vdW-DF2 gave NiCl₂ 1.0 eV, where HSE06 gave 4.2."]}, "notes": ["This functional's exchange is a GGA's, which makes a magnetic insulator's gap far too narrow, or closes it. In our test rev-vdW-DF2 gave NiCl₂ 1.0 eV, where HSE06 gave 4.2."], "values": {"volume_Å3_per_atom": 18.17, "density_g_per_cm3": 3.4, "formation_energy_eV_per_atom": -0.283, "band_gap_eV": 0.48, "least_direct_gap_eV": 0.64, "magnetic_order": "antiferromagnetic", "net_spin_moment_μB_per_formula_unit": 0.0, "largest_atomic_spin_moment_μB": 1.08}, "structure": {"cell": {"a": 5.793, "b": 10.037, "c": 6.528, "beta": 106.78}, "sites": [["Ni", "4g", 0, 0.1667, 0], ["P", "4i", 0.4421, 0, 0.8252], ["S", "4i", 0.2315, 0, 0.2417], ["S", "8j", 0.253, 0.3261, 0.241]], "relaxed_in": "rev-vdW-DF2", "starting_structure": "a calculated one from the Materials Project", "before_relaxation": {"space_group": "C2/m", "cell": {"a": 5.82, "b": 10.084, "c": 6.896, "beta": 106.22}, "sites": [["Ni", "4g", 0, 0.1669, 0], ["P", "4i", 0.4448, 0, 0.8351], ["S", "4i", 0.2305, 0, 0.2293], ["S", "8j", 0.2492, 0.3271, 0.2292]]}}, "notes_on_the_results": {"notes": ["Relaxed NiPS₃: space group C2/m, 10 atoms in the primitive cell, 18.17 Å³ per atom, 3.40 g/cm³", "Neighbours: Ni has 6 S (2 at 2.41 and 4 at 2.42 Å) [NiS₆ octahedron, angles 85 to 97°]. P has 3 S at 2.06 Å and 1 P at 2.19 Å. S1 has 1 P at 2.06 Å and 2 Ni at 2.42 Å. S2 has 1 P at 2.06 Å and 2 Ni at 2.41 and 2.42 Å. The shortest Ni–Ni distance is 3.34 Å.", "The strongest bonds, judged by their lengths, form layers, and the shortest contact between those is P–S at 3.65 Å.", "Formation energy: −0.283 eV per atom, from ferromagnetic fcc Ni (space group Fm-3m), black P (space group Cmce; measured enthalpies usually start from red P or else from white P, which lies higher) and orthorhombic S₈ (space group Fddd).", "Magnetism: antiferromagnetic, with no net moment. Spins are opposed in 1/3 of the Ni–Ni pairs at 3.35 Å. The spins form (010) layers 1.7 to 3.3 Å apart, two up and two down. The moments within atomic spheres, whose radii are about 0.4 of each atom's shortest bond and so grow with it, are Ni ±1.08, S2 ±0.08 μB.", "This is the lowest state found from 13 collinear starts. On the structure relaxed from parallel spins, rougher runs with fewer k-points give the states these energies in meV per Ni, by the share of Ni–Ni pairs that are opposed: this order (1/3 at 3.35 Å, none at 6.55 Å, none at 7.34 Å and all at 7.36 Å), −121; 1/3 at 3.35 Å, 1/4 at 6.55 Å, all at 7.34 Å and none at 7.36 Å, −119; 1/3 at 3.35 Å, 3/4 at 6.55 Å, none at 7.34 Å and all at 7.36 Å, −118; 1/3 at 3.35 Å, all at 6.55 Å, all at 7.34 Å and none at 7.36 Å, −117; all at 3.35 Å, half at 6.55 Å, none at 7.34 Å and all at 7.36 Å, −106; parallel, 0. With each relaxed and with the full k-points, this state lies 123 meV per Ni below parallel spins. The list leaves out further states, from −106 up. In the list, the state at 0 is a metal.", "Band gap (rev-vdW-DF2): 0.48 eV, indirect. The least direct gap is 0.64 eV. That is in the zone of the magnetic cell, which is twice as large as the crystal's primitive cell and folds its bands."]}, "run_times": {"this_calculation": ["VASP, rev-vdW-DF2 single point, 8 runs (10 atoms, light settings): from 62 s (160 k-points) to 3.0 min (180 k-points, spin-polarised) on 16 vCPUs, summing to 18 min.", "VASP, rev-vdW-DF2 single point, 10 runs (20 atoms, spin-polarised, light settings): from 3.3 min (80 k-points) to 6.2 min (90 k-points) on 32 vCPUs (AMD EPYC), summing to 44 min.", "The learned potential PET-OMat, finite-difference Hessian to precondition DFT's relaxation, 5 runs: from 8 s to 11 s (both of those: 10 atoms) on 4 vCPUs (AMD EPYC), summing to 47 s.", "VASP, rev-vdW-DF2 relaxation, 3 runs (10 atoms, spin-polarised): from 7.7 min (5×5×5 k-mesh, 3 steps) to 15 min (100 k-points, 9 steps) on 16 vCPUs (AMD EPYC), summing to 35 min.", "VASP, rev-vdW-DF2 relaxation, 2 runs (20 atoms, spin-polarised): 9.3 min (60 k-points, 3 steps) and 9.7 min (32 k-points, 4 steps) on 32 vCPUs (AMD EPYC).", "VASP, rev-vdW-DF2 single point with band energies (20 atoms, 60 k-points, bands at 189 k-points, spin-polarised): 17 min on 32 vCPUs (AMD EPYC).", "Together these used 57 vCPU-hours."]}}